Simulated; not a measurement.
{"formula": "SrCu(OH)4·H2O", "space_group": "P2/c", "property": "a calculation that gave no result", "of": {"calculation": "Bader's analysis"}, "method": {"name": "Bader's analysis, for the crystal as relaxed in r²SCAN+U (U = 3 eV on Cu)", "program": "dft"}, "notes": ["The remaining notes are on the crystal's structure and ground state.", "In our tests on ten oxides and oxychlorides of divalent Cu, the gap in r²SCAN with a U missed measured ones by 0.4 eV on average, and was from 1.0 too narrow to 0.4 too wide.", "r²SCAN+U can choose the wrong magnetic order, or give one to a crystal that really has none."], "caution": "The crystal's structure or ground state is in some doubt; see the notes after the results.", "structure": {"cell": {"a": 5.371, "b": 6.23, "c": 7.908, "beta": 108.05}, "sites": [["Sr", "2e", 0, 0.4512, 0.25], ["Cu", "2a", 0, 0, 0], ["O", "2f", 0.5, 0.6156, 0.25], ["O", "4g", 0.1538, 0.2793, 0.0029], ["O", "4g", 0.2822, 0.1535, 0.4438], ["H", "4g", 0.3416, 0.2679, 0.0311], ["H", "4g", 0.3715, 0.0475, 0.3953], ["H", "4g", 0.433, 0.29, 0.6457]], "relaxed_in": "r²SCAN+U (U = 3 eV on Cu)", "starting_structure": "a calculated one from the Materials Project"}, "ground_state": {"method": "r²SCAN+U", "program": "dft", "energy_above_hull_meV_per_atom": 7, "magnetic_order": "ferromagnetic", "kind_of_order_is_decided_in_this_method": false}, "notes_on_the_results": {"notes": ["The DFT code has no result, since this run didn't finish.", "The remaining notes are on the crystal's structure and ground state.", "The magnetic order is undecided, since the lowest states are too close to rank with confidence.", "The gap depends on the order: in r²SCAN+U and on the same k-points, another state, with opposed spins and no net moment, has a gap that is 0.13 eV wider."]}, "run_times": {"this_calculation": ["r²SCAN+U single point with Bader charges, stopped by an error, 3 runs (26 atoms, 144 k-points, spin-polarised): 2.0 to 3.0 min each on 16 vCPUs, summing to 7.1 min."]}}